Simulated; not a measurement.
{"step": "RuCl* + H* → Ru* + HCl*", "face": "RuAl(110)", "about": "Part of a network of reactions for the thermal atomic layer deposition of RuAl on itself. The slab was cut from the crystal at rev-vdW-DF2's lattice (a = 2.993 Å), and is 6.3 Å thick, with its lowest 50% of atoms held and Al and Ru outermost. In rev-vdW-DF2 its surface energy is 42% above that of the lowest face that was tried, (100), at chemical potentials midway between those of the film's equilibria with its two neighbouring solids. In rev-vdW-DF2's tests of this slab with Cl, CO and an adatom, a finer k-mesh than the energies' moved an energy of adsorption by up to 0.007 eV (0.4%), a wider cell (where the site was the same) by 0.01 eV (0.6%), and more held layers by 0.05 eV (2.7%), where the percentages are of those energies' mean size. The clean slab has no moment in rev-vdW-DF2, but r²SCAN+rVV10 has a magnetic state that is 1 meV an atom lower, which isn't used.", "method": "Plane-wave PAW DFT in our DFT code. rev-vdW-DF2 made the structures and vibrations, from starts that learned potentials proposed, and r²SCAN+rVV10, optB88-vdW and RPBE are single points on those structures. optB88-vdW is close kin to rev-vdW-DF2, so their agreement shows little, and RPBE has no dispersion, so it binds large fragments too weakly. A star marks what is adsorbed. Each fragment is alone in its cell on a clean face, where a film that grows is crowded and rough. Energies are electronic, with no zero-point energy unless they say so. The slab is Al32Ru32, with its lowest 32 atoms held, in a cell of 1.01 nm² by 22.5 Å, with a dipole correction. Its k-mesh is 2×2 shifted for structures and 3×3 for energies, which are extrapolated from a Gaussian smearing of 0.2 eV. Each energy had a search for lower electronic states. rev-vdW-DF2's also tested for a magnet, and the other methods have spin only where it found one. Wavenumbers are with the slab held still, so by the reduced mass the stretch of a bond to one of its atoms is too low, by up to about half where that atom is much the lighter. Reactants and products are each at their lowest found, and apart, from runs that aren't among those timed here. Atoms count as bonded within 1.22 times the sum of their covalent radii plus 0.1 Å, and hollows of different stacking aren't told apart.", "search": "The learned potential PET-MAD began 36 scans and 80 guesses with the bonds half made, and refined the lowest. DFT tried 1 of the lowest paths, and a lower one may exist. Moves between sites and conformers are taken to be faster than the step. One calculator jumped between all these structures, which is the likely cause of any warning on its trajectory's energy.", "known_errors": ["Against 15 barriers of small molecules on Ru, Rh, Ir and NiAl, derived from measurements (three are those of functionals that match molecular beams, one of them RPBE), the mean absolute error was 0.41 eV (46% of the mean size) in rev-vdW-DF2, 0.50 (55%) in r²SCAN+rVV10, 0.35 (39%) in optB88-vdW and 0.16 (18%) in RPBE. On average rev-vdW-DF2 put the 7 from the gas 0.56 eV (77%) too low, the 5 splittings on the surface 0.29 eV (31%) too low and the 3 recombinations 0.28 eV (22%) too high. In rev-vdW-DF2, 29 differences between them of over 0.2 eV (0.87 on average) were 58% off, and 86% had the right sign. So rev-vdW-DF2 missed our pass mark (0.2 eV and 25%, with differences under 50% off and 85% right in sign). RPBE met it. Trends between faces are barely tested. No measured case had a halogen, a precursor or a large ligand, or was on Mo or a silicide.", "In all 26 whole reactions that were checked against tabulated enthalpies (of metal halides, carbonyls and RuO₄), all four methods put the way from the gaseous precursor to the film too far uphill, by a mean 1.6 to 1.9 eV a molecule (47% to 57% of the mean size). Their spread doesn't show this error, and how it's shared among the steps is unknown.", "A random 162 steps were searched again on PET-MAD alone, about three times as hard and from another seed. In rev-vdW-DF2 its top was over 0.1 eV lower (about 14% of a typical barrier) in 24, and that much higher in 11. Only 10 of the lower ones were converged saddles that lead to the products, and those were at most 0.5 eV lower.", "As a test of the program alone, VASP made r²SCAN+rVV10 single points on the same structures for 1099 steps of smaller fragments without spin. Its barriers differed from our DFT code's by a mean 0.004 eV (0.6% of their mean size), and by at most 0.03."], "outcome": "On the lowest proposed path DFT couldn't converge this step's saddle, so the barrier is only an estimate, which may be too high or too low. The top is no stationary point: DFT relaxed it with its reacting coordinates held where PET-MAD's path was highest, and with springs on any other bond within the adsorbate that was about to part. ", "reaction_energy_eV": {"rev-vdW-DF2": 1.92, "r²SCAN+rVV10": 2.07, "optB88-vdW": 1.9, "RPBE": 1.99, "range": "0.17 eV, 9% of their mean size (0.17 eV without RPBE)", "signs": "agree"}, "in_rev-vdW-DF2": {"apart": {"RuCl*": "Ru to 2 Al and 2 Ru", "H*": "H to 2 Ru", "Ru*": "Ru to 2 Al and 2 Ru", "HCl*": "Cl to 1 Ru"}, "at_the_top": {"bonds_to_the_slab_Å": {"Ru1–Al(s)": [2.38, 2.42], "Ru1–Ru(s)": [2.47, 2.49], "Cl2–Ru(s)": [2.77]}, "own_bonds_Å": {"Cl2–H3": 1.31}, "bader_charge_e": -0.94, "bader_charges_e": {"Ru1": -0.86, "Cl2": -0.33, "H3": 0.25}, "work_function_eV": {"clean": 4.91, "with_it": 4.64}, "d_band_centre_of_the_bonded_atoms_when_clean_eV": -0.83, "largest_move_of_a_slab_atom_Å": 0.28, "wavenumbers_cm-1": "430i 383i 49 50 86 98 133 198 2413"}}, "run_times": ["a search for a fragment's poses with the learned potential PET-MAD (66 atoms): 127 s on 16 vCPUs (AMD EPYC).", "a search for a step's saddles with the learned potential PET-MAD (67 atoms): 1,051 s on 16 vCPUs (AMD EPYC).", "rev-vdW-DF2 search for a saddle and its ends in our DFT code, with the learned potential PET-MAD choosing the steps (67 atoms): 358 s on 16 vCPUs (Intel Xeon).", "rev-vdW-DF2 relaxation of a slab in our DFT code (64 atoms): 22 s on 16 vCPUs (AMD EPYC).", "rev-vdW-DF2 single point on a slab in our DFT code, with a search for lower electronic states, 3 runs (64 to 67 atoms): 40 to 566 s each on 16 vCPUs (Intel Xeon).", "r²SCAN+rVV10 single point on a slab in our DFT code, with a search for lower electronic states, 2 runs (64 to 67 atoms): 60 to 266 s each on 16 vCPUs (AMD EPYC, Intel Xeon).", "optB88-vdW single point on a slab in our DFT code, with a search for lower electronic states, 2 runs (64 to 67 atoms): 32 to 61 s each on 16 vCPUs (AMD EPYC, Intel Xeon).", "RPBE single point on a slab in our DFT code, with a search for lower electronic states, 2 runs (64 to 67 atoms): 21 to 22 s each on 16 vCPUs (AMD EPYC, Intel Xeon).", "rev-vdW-DF2 force constants of an adsorbate by finite differences in our DFT code (67 atoms): 242 s on 16 vCPUs (Intel Xeon)."]}